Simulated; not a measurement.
{"formula": "FeNiRh4", "space_group": "Pmmm", "property": "magnetic ground state among collinear orders", "method": {"name": "r²SCAN", "program": "dft", "known_error": "On metals of V to Ni other than oxides and halides in our tests, it told rightly whether a magnet has a net moment or is an antiferromagnet in 82 of 96, made strong magnets' net moments 14% too large on average, and gave moments to 13 of 22 that have no magnetic order. Its competing phases and elements may have used any of our builds. Put on one zero, their energies agreed within 0.13 meV per atom in nine of ten, but about one magnetic run in fifty ended in another state."}, "notes": ["The moments are spins alone, and a site's is that within a sphere whose radius is about 0.4 of its atom's shortest bond.", "A label such as Rh1 counts that element's sites, in the structure's order.", "The polarisation is averaged over about 0.1 eV.", "Moments that are too large can reverse the polarisation's sign, as they do in iron.", "r²SCAN puts the magnetic metals Cr, Fe and Co too low in energy beside many of their compounds, so one that has been made can seem unstable, most of all where that element is among its competing phases.", "In our tests r²SCAN made most magnetic metals' net moments too large, a few by over half. A weak moment can be several times too large, and even a large one may not be real."], "caution": "Some of these results are doubtful; see the notes after them.", "structure": {"cell": {"a": 2.688, "b": 3.672, "c": 7.956}, "sites": [["Fe", "1a", 0, 0, 0], ["Ni", "1h", 0.5, 0.5, 0.5], ["Rh", "2q", 0, 0, 0.3378], ["Rh", "2t", 0.5, 0.5, 0.1665]], "relaxed_in": "r²SCAN", "starting_structure": "a calculated one from the Alexandria database"}, "values": {"magnetic_order": "ferrimagnetic", "kind_of_order_is_decided_in_this_method": true, "net_moment_μB_per_formula_unit": 0.37, "magnetisation_T": 0.055, "site_moments_μB": {"Fe": [3.22, -3.22], "Ni": [0.86, 0.41, -0.76], "Rh1": [0.36, -0.22], "Rh2": [0.44, 0.03, -0.46]}, "spin_polarisation_at_fermi_level_percent": 2, "list_of_orders": [{"order": "the ground state's order (spins opposed in half of the Fe–Fe pairs at 2.68 Å, none at 3.69 Å and none at 7.97 Å)", "energy_meV_per_magnetic_atom": -17.0}, {"order": "spins opposed in half of the Fe–Fe pairs at 2.68 Å, none at 3.69 Å and half at 7.97 Å", "energy_meV_per_magnetic_atom": -10.7}, {"order": "spins opposed in none of the Fe–Fe pairs at 2.68 Å, all at 3.69 Å and none at 7.97 Å", "energy_meV_per_magnetic_atom": -3.5}, {"order": "parallel spins", "energy_meV_per_magnetic_atom": 0}, {"order": "spins opposed in all of the Fe–Fe pairs at 2.68 Å, none at 3.69 Å and none at 7.97 Å", "energy_meV_per_magnetic_atom": 12.8}]}, "ground_state": {"method": "r²SCAN", "program": "dft", "energy_above_hull_meV_per_atom": 88}, "notes_on_the_results": {"notes": ["By their coarse meshes of k-points, the list's energies can be several meV off.", "Spins are opposed in half of the Fe–Fe pairs at 2.69 Å and in none at 3.67 Å.", "This is the lowest state found from 14 collinear starts. The list's distances and energies, per magnetic atom, are from rougher runs with fewer k-points, on the structure relaxed from parallel spins. With the two compared states relaxed and with the full k-points, this state lies 24 meV per magnetic atom below the state whose large Fe spins are parallel. The list leaves out further states, from +12.9 up. The atoms that count as magnetic here are all of the Fe and half of the Ni.", "In its magnetic order, a distortion shifts atoms by up to 0.01 Å, which is averaged out in the structure that is given."]}}